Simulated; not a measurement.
{"formula": "CaLa2N", "space_group": "R3m", "property": "magnetic ground state among collinear orders", "method": {"name": "r²SCAN+rVV10", "program": "dft", "known_error": "On metals with no moment on V to Ni or in an f shell in our tests, it told rightly whether a magnet has a net moment or is an antiferromagnet in 4 of 7, gave moments to 7 of 18 that have no magnetic order, and made weak magnets' moments several times too large. Its competing phases and elements may have used any of our builds. Put on one zero, their energies agreed within 0.13 meV per atom in nine of ten, but about one magnetic run in fifty ended in another state."}, "notes": ["The moments are spins alone, and a site's is that within a sphere whose radius is about 0.4 of its atom's shortest bond.", "A label such as La1 counts that element's sites, in the structure's order.", "r²SCAN+rVV10 can give a metal moments that are too large, or that the real one lacks, and can choose the wrong order."], "caution": "Some of these results are doubtful; see the notes after them.", "values": {"magnetic_order": "ferromagnetic", "kind_of_order_is_decided_in_this_method": true, "net_moment_μB_per_formula_unit": 0.91, "magnetisation_T": 0.089, "site_moments_μB": {"Ca": 0.12, "La1": 0.06, "La2": 0.11}, "spin_polarisation_at_fermi_level_percent": -6, "list_of_orders": [{"order": "parallel spins", "energy_meV_per_magnetic_atom": 0}, {"order": "spins opposed in all of the Ca–Ca pairs at 10.01 Å", "energy_meV_per_magnetic_atom": 5.4}, {"order": "no moments", "energy_meV_per_magnetic_atom": 63}]}, "structure": {"cell": {"a": 3.759, "c": 29.294}, "sites": [["Ca", "3a", 0, 0, 0], ["La", "3a", 0, 0, 0.2152], ["La", "3a", 0, 0, 0.4526], ["N", "3a", 0, 0, 0.8337]], "relaxed_in": "r²SCAN+rVV10", "starting_structure": "a calculated one from the Alexandria database"}, "ground_state": {"method": "r²SCAN+rVV10", "program": "dft", "energy_above_hull_meV_per_atom": 40}, "notes_on_the_results": {"notes": ["By their coarse meshes of k-points, the list's energies can be several meV off.", "The polarisation is averaged over about 0.1 eV, and is negative since it favours the minority spin.", "The pairs that N bridges at over 140° are La–N–La at 5.17 Å (180°).", "This is the lowest state found from six collinear starts. The list's distances and energies, per La, are from rougher runs with fewer k-points, on the structure relaxed from parallel spins. With the full k-points, and relaxed only where that promised a gain, the best other state lies 5.3 meV per La higher. Most of the moment lies outside the spheres of the atoms that count as magnetic, so these energies aren't couplings between those atoms' spins."]}}